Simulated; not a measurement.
{"formula": "LiMo6S8", "space_group": "R-3", "property": "orbital make-up of the electronic states", "method": {"name": "r²SCAN, with Löwdin's projections of the states", "program": "our DFT code", "known_error": "In our tests on 61 crystals, our DFT code and VASP agreed within 0.05 eV on a centre and 1 point on a share nine times in ten, but another choice of orbitals often changes a share by 10 to 60% of itself, and typically moves a centre by 0.1 eV, or by 0.3 for an early metal's d and 0.7 for a metal's p."}, "notes": ["Our DFT code projects the states on free atoms' orbitals, made orthogonal by Löwdin's method, and our own script averages over energy, so counts and shares are approximate.", "A shell's centre is the mean energy of the middle 80% of its filled states, over all its element's atoms, and its marks are the means around their 10% and 90% points. Its count includes its share of the bonds, so a formally empty shell has one too.", "Energies are from the Fermi level, and states are counted down to −17 eV. A shell may have gaps between its marks, so its centre is a mean and needn't be a level. Weight in a distant band can pull a mark far out, and the centre too.", "Densities of states are of both spins, and are converged to about 5%, except beside narrow peaks and in dips. Those at the Fermi level are averaged over about 0.1 eV, so beside a steep edge they take in its tail.", "The rest of the states lies in shells that aren't named, such as most elements' outer s, or in no orbital, as between the atoms. Most metals' empty p shells aren't projected on, so their neighbours' counts and shares take in part of that weight.", "The remaining notes are on the crystal's structure and ground state.", "A real form can lie above another if it is made at high pressure or temperature. DFT can also misrank two forms, as r²SCAN puts rutile above anatase, and hcp Co above bcc."], "structure": {"cell": {"a": 9.334, "c": 10.873}, "sites": [["Li", "3a", 0, 0, 0], ["Mo", "18f", 0.0139, 0.1723, 0.3928], ["S", "6c", 0, 0, 0.2213], ["S", "18f", 0.018, 0.3805, 0.2499]], "relaxed_in": "r²SCAN", "starting_structure": "a calculated one from the Materials Project"}, "values": {"filled_shells": {"Mo 4d": {"electrons_per_atom": 5.2, "centre_eV": -2.83, "lower_mark_eV": -7.3, "upper_mark_eV": -0.4}, "S 3p": {"electrons_per_atom": 4.5, "centre_eV": -3.91, "lower_mark_eV": -5.9, "upper_mark_eV": -1.5}}, "states_at_the_fermi_level_per_eV_per_atom": 0.52, "mean_states_per_eV_per_atom_in_ranges_from_the_fermi_level": {"−1.5 to 0 eV": 0.66, "−0.3 to 0 eV": 0.9, "0 to 0.3 eV": 0.45, "0 to 1.5 eV": 0.14}, "shares_at_the_fermi_level_percent": {"Mo 4d": 71, "S 3p": 25, "the rest": 4}, "states_at_the_fermi_level_per_eV_per_atom_of_its_element": {"Mo 4d": 0.92, "S 3p": 0.24}}, "ground_state": {"method": "r²SCAN", "program": "our DFT code", "energy_above_hull_meV_per_atom": 28, "magnetic_order": "none"}, "notes_on_the_results": {"notes": ["Within 1.5 eV of the Fermi level the density of states, per eV and atom and averaged over about 0.1 eV, is highest (1.06) at −0.25 eV. It stays above half of that from −0.38 to −0.03 eV. Unaveraged, it is under 0.002, as in a gap or a very light band, from about +0.57 to +1.47 eV.", "The remaining notes are on the crystal's structure and ground state.", "Another structure of this formula, one from the Materials Project in space group P-1, lies 6 meV per atom below the crystal."]}, "run_times": {"this_property": ["Our DFT code, r²SCAN single point with density of states (15 atoms, 6×6×6 k-mesh, 10×10×10 k-mesh for the density of states): 30 s on 16 vCPUs (AMD EPYC)."]}}